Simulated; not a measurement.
{"formula": "Cu2Ti3Sb(PO4)6", "space_group": "R3", "property": "band gap", "method": {"name": "HSE06, without phonons or spin–orbit coupling, but for the values that name the coupling", "program": "dft", "known_error": "In our tests on seven magnetic oxides of Ti or V, HSE06's gap was 0.9 to 2.2 eV wider than the measured one."}, "notes": ["HSE06 can hold up moments and open a false gap in a compound that is really a metal, as many with one d electron or a mixed valence are.", "That is with the moments along c, and is only an estimate, since a magnet's band edges may be other states in the two methods.", "Coordinates of k are in the reciprocal axes of the conventional cell.", "The remaining notes are on the crystal's structure and ground state.", "r²SCAN binds monovalent Cu in oxides too weakly against divalent Cu and the metal, by about 0.1 eV for each Cu atom in our test against measurement. So it makes Cu₂O unstable against CuO and Cu, though the real one is stable.", "r²SCAN+U can choose the wrong magnetic order, or give one to a crystal that really has none.", "A U can give moments to a compound with one d electron that really has none, as it does the metal SrVO₃, and VO₂, whose ions really pair."], "caution": "The crystal's structure or ground state is in some doubt; see the notes after the results.", "values": {"band_gap_eV": 1.34, "gap_type": "direct", "valence_top_at": "zone-boundary point k = (0, 0.5, 1)", "conduction_bottom_at": "zone-boundary point k = (0, 0.5, 1)", "least_direct_gap_eV": 1.34, "band_gap_with_spin_orbit_eV": 1.3, "sizes_of_the_largest_moments_within_atomic_spheres_μB": {"Ti": 0.7}}, "structure": {"cell": {"a": 8.612, "c": 21.101}, "sites": [["Cu", "3a", 0, 0, 0.0014], ["Cu", "3a", 0, 0, 0.494], ["Ti", "3a", 0, 0, 0.1356], ["Ti", "3a", 0, 0, 0.3506], ["Ti", "3a", 0, 0, 0.6357], ["Sb", "3a", 0, 0, 0.8526], ["P", "9b", 0.0001, 0.7085, 0.243], ["P", "9b", 0.0456, 0.373, 0.4099], ["O", "9b", -0.0058, 0.8082, 0.302], ["O", "9b", 0.0056, 0.8026, 0.1824], ["O", "9b", -0.0111, 0.1776, 0.6861], ["O", "9b", 0.022, 0.1846, 0.4118], ["O", "9b", 0.0287, 0.8421, 0.9142], ["O", "9b", 0.1495, 0.4627, 0.4722], ["O", "9b", 0.1655, 0.4679, 0.7409], ["O", "9b", 0.1596, 0.6754, 0.2438]], "relaxed_in": "r²SCAN+U (U = 1.4 eV on Ti)", "starting_structure": "a calculated one from the Materials Project"}, "ground_state": {"method": "r²SCAN+U", "program": "dft", "energy_above_hull_meV_per_atom": 59, "band_gap_eV": 0.47, "band_gap_with_spin_orbit_eV": 0.43, "magnetic_order": "ferromagnetic", "kind_of_order_is_decided_in_this_method": false}, "notes_on_the_results": {"notes": ["Both edges belong to the majority spin.", "The gap with spin–orbit coupling is HSE06's, less the 0.04 eV that the coupling takes from the gap in r²SCAN+U on this structure.", "The remaining notes are on the crystal's structure and ground state.", "The magnetic order is undecided, since the lowest states are too close to rank with confidence. The spins lie 8.6 Å or more apart and hardly couple, so they would be paramagnetic at all but the lowest temperatures."]}, "run_times": {"this_property": ["HSE06 single point with band energies (36 atoms, 16 k-points, bands at 2 k-points, spin-polarised): 2.0 min on 16 vCPUs (AMD EPYC)."]}}